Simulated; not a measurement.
{"formula": "BaMg4Sn3", "space_group": "P4/mmm", "property": "electric field gradients and quadrupole couplings", "method": {"name": "r²SCAN", "program": "dft", "known_error": "In our tests on 74 crystals, 83 quadrupole couplings of various elements lay typically 10% from the measured ones, and within 25% four times in five, though small ones can be far off."}, "notes": ["The gradients are for atoms at rest. Vzz is the tensor's principal value of largest size. A coupling is the size of eQVzz/h, for the isotope's tabulated quadrupole moment Q (Stone, IAEA, INDC(NDS)-0833, 2021). A site's number counts its element's sites in the structure's order.", "Spin–orbit coupling is left out, which can move the gradients at and beside Sn. In our tests it moved some heavy elements' by next to nothing, and Bi's in Bi₂Se₃ by over half."], "caution": "Some of these results are doubtful; see the notes after them.", "structure": {"cell": {"a": 4.895, "c": 9.361}, "sites": [["Ba", "1a", 0, 0, 0], ["Mg", "4i", 0, 0.5, 0.3212], ["Sn", "1b", 0, 0, 0.5], ["Sn", "2h", 0.5, 0.5, 0.1541]], "relaxed_in": "r²SCAN", "starting_structure": "a calculated one from the Alexandria database"}, "values": {"sites": {"Ba": {"Vzz_1e21_V_per_m2": 4.87, "asymmetry": 0.0, "isotope": "137Ba", "quadrupole_coupling_size_MHz": 27.8, "highest_NQR_line_MHz": 13.9}, "Mg": {"Vzz_1e21_V_per_m2": 0.25, "asymmetry": 0.09, "Vzz_axis": "at right angles to c", "isotope": "25Mg", "quadrupole_coupling_size_MHz": 1.19, "highest_NQR_line_MHz": 0.356}, "Sn1": {"Vzz_1e21_V_per_m2": 1.34, "asymmetry": 0.0}, "Sn2": {"Vzz_1e21_V_per_m2": 17.7, "asymmetry": 0.0}}}, "ground_state": {"method": "r²SCAN", "program": "dft", "energy_above_hull_meV_per_atom": 0, "magnetic_order": "none"}, "notes_on_the_results": {"notes": ["Among the atoms of Mg, Vzz lies along 2 different directions.", "At Ba, Sn1 and Sn2, a coarser mesh of k-points may change the gradient by up to a quarter, or by 0.04 × 10²¹ V/m² where it is small."]}, "run_times": {"this_property": ["r²SCAN single point with electric field gradients (8 atoms, 1,728 k-points): 11 s on 16 vCPUs (AMD EPYC).", "r²SCAN single point with electric field gradients (8 atoms, 810 k-points): 18 s on 4 vCPUs (AMD EPYC).", "Together these used 4.1 vCPU-minutes."]}}